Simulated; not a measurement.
{"formula": "Rh2AuGa2", "space_group": "P4/mbm", "property": "electric field gradients and quadrupole couplings", "method": {"name": "r²SCAN", "program": "dft", "known_error": "These runs use's own PAW data, which differ from the ground state's."}, "notes": ["The gradients are for atoms at rest. Vzz is the tensor's principal value of largest size. A coupling is the size of eQVzz/h, for the isotope's tabulated quadrupole moment Q (Stone, IAEA, INDC(NDS)-0833, 2021).", "Spin–orbit coupling is left out, which can move the gradients at and beside Au. In our tests it moved some heavy elements' by next to nothing, and Bi's in Bi₂Se₃ by over half."], "caution": "Some of these results are doubtful; see the notes after them.", "structure": {"cell": {"a": 7.124, "c": 2.908}, "sites": [["Rh", "4g", 0.1513, 0.6513, 0], ["Au", "2b", 0, 0, 0.5], ["Ga", "4h", 0.3559, 0.8559, 0.5]], "relaxed_in": "r²SCAN", "starting_structure": "a calculated one from the Alexandria database"}, "values": {"sites": {"Rh": {"Vzz_1e21_V_per_m2": -5.28, "asymmetry": 0.26}, "Au": {"Vzz_1e21_V_per_m2": 0.61, "asymmetry": 0.0, "Vzz_axis": "along c (towards a neighbouring Au)", "isotope": "197Au", "quadrupole_coupling_size_MHz": 8.0, "highest_NQR_line_MHz": 4.0}, "Ga": {"Vzz_1e21_V_per_m2": -3.96, "asymmetry": 0.47, "isotope": "69Ga", "quadrupole_coupling_size_MHz": 16.4, "highest_NQR_line_MHz": 8.48}}}, "ground_state": {"method": "r²SCAN", "program": "dft", "energy_above_hull_meV_per_atom": 106, "magnetic_order": "none"}, "notes_on_the_results": {"notes": ["By Löwdin's projections in the DFT code, Au's d orbitals hold 9.67 electrons, and dxy + dx²−y² − (dxz + dyz)/2 − dz² is −0.08, with z along the axis of Vzz. These counts move charge from anions to cations, so they compare only between sites with like neighbours, and to about 0.03 electron. A positive imbalance makes Vzz more positive, but uneven p orbitals, which aren't counted, often outweigh it.", "The gradient at Au is less sure than the known error says. Those of linear gold(I) were 11 to 38% too small, and those of square-planar gold(III) up to 1.9 mm/s off, most of all where the measured one is near zero.", "At Rh and Ga, a coarser mesh of k-points may change the gradient by up to a quarter, or by 0.04 × 10²¹ V/m² where it is small."]}, "run_times": {"this_property": ["r²SCAN single point with electric field gradients (10 atoms, 2,560 k-points): 1.9 min on 4 vCPUs (Intel Xeon).", "r²SCAN single point with electric field gradients on a coarser k-mesh as a check (10 atoms, 1,274 k-points): 40 s on 4 vCPUs (Intel Xeon).", "r²SCAN single point (10 atoms, 576 k-points): 63 s on 4 vCPUs (Intel Xeon).", "Together these used 15 vCPU-minutes."]}}